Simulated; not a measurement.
{"formula": "Cs2KTl3Cl6", "space_group": "C2/m", "property": "effective masses", "method": {"name": "r²SCAN+rVV10 without spin–orbit coupling or phonons, as the bare bands' conductivity masses, averaged over each edge's carriers at 300 K", "program": "The DFT code and BoltzTraP2 26.3.1", "known_error": "Without spin–orbit coupling, masses in compounds of Tl, Pb, Bi, Po or At can be far off, and in our tests on two lead chalcogenides were about four times the measured ones or more."}, "notes": ["A carrier's mass is the harmonic mean over directions.", "The distance to the next band is the least at one k-point, among the states within 0.1 eV of the edge.", "Spin–orbit coupling on its heavy atoms can change the masses markedly.", "Values are capped at 50 mₑ. A heavier mass is only rough, and the interpolation's noise can make it far too light.", "Coordinates of k are in the reciprocal axes of the conventional cell.", "The remaining notes are on the crystal's structure and ground state.", "Without spin–orbit coupling, the gap in r²SCAN+rVV10 of a halide of Tl or Pb is typically about 10% too narrow.", "With spin–orbit coupling a gap in r²SCAN+rVV10 is usually too narrow, so it needn't be nearer the real one than the gap without."], "caution": "The crystal's structure or ground state is in some doubt; see the notes after the results.", "structure": {"cell": {"a": 19.027, "b": 4.866, "c": 8.697, "beta": 89.77}, "sites": [["Cs", "4i", 0.3167, 0, 0.7532], ["K", "2a", 0, 0, 0], ["Tl", "2c", 0, 0, 0.5], ["Tl", "4i", 0.3429, 0, 0.2525], ["Cl", "4i", 0.1595, 0, -0.0213], ["Cl", "4i", 0.1632, 0, 0.515], ["Cl", "4i", 0.4981, 0, 0.2438]], "relaxed_in": "r²SCAN+rVV10", "starting_structure": "a calculated one from the Alexandria database"}, "values": {"electron_mass_mₑ": 0.97, "electron_masses_by_direction_mₑ": {"along b": 0.54, "at 8° from c": 0.93, "at 8° from the normal to the bc plane": 6.4}, "electron_density_of_states_mass_mₑ": 1.3, "effective_density_of_conduction_states_at_300_K_per_cm3": 3.6e+19, "conduction_bottom_at": "zone-boundary point k = (1, 0, 0.5)", "distance_to_the_next_conduction_band_eV": 0.2, "hole_mass_mₑ": 2.1, "hole_masses_by_direction_mₑ": {"along b": 1.1, "along c": 2.1, "along a": "over 50"}, "hole_density_of_states_mass_mₑ": 3.9, "effective_density_of_valence_states_at_300_K_per_cm3": 1.9e+20, "valence_top_at": "zone-boundary point k = (0.5, 0.5, 0.5)", "distance_to_the_next_valence_band_eV": 0.01}, "ground_state": {"method": "r²SCAN+rVV10", "program": "dft", "energy_above_hull_meV_per_atom": 38, "magnetic_order": "none"}, "notes_on_the_results": {"notes": ["Holes, whose edge lies at the zone-boundary point k = (0.5, 0.5, 0.5): 1.07 mₑ along b, 2.09 along c and 79 along a, with a harmonic mean of 2.11. Their density-of-states mass, with all bands and valleys, is 3.92 mₑ. At the edge's own wavevector, the next band lies 0.03 eV lower. Among the states within 0.1 eV of the edge, that vertical distance falls to about 0.01 eV.", "The remaining notes are on the crystal's structure and ground state.", "The crystal's relaxation moved far from the starting structure."]}, "run_times": {"this_property": ["r²SCAN+rVV10 single point with band energies, 5 runs (12 atoms, 24 k-points): from 9 s (bands at 50 k-points) to 29 s (bands at 320 k-points) on 16 vCPUs (Intel Xeon), summing to 97 s.", "BoltzTraP2, band interpolation and Boltzmann transport (12 atoms, 6 bands, 553 irreducible k-points): 6 s on 4 vCPUs (AMD EPYC).", "Together these used 26 vCPU-minutes."]}}